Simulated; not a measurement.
{"material": "amorphous Y₀.₇Al₀.₃O₁.₅ on GaN", "family": "amorphous insulators on GaN and silicon carbide", "design": {"channel": "GaN", "host": "Y", "guest": "Al", "share": 0.3, "nitrogen": 0}, "what": "one cell of amorphous Y₀.₇Al₀.₃O₁.₅", "formula": "Al12Y28O60", "method": "Quenched from the melt with the learned potential PET-MAD, which also gave the vibrations, and relaxed with its cell in r²SCAN (our DFT code). The gap with vibrations is from one snapshot, so its difference from the gap at rest is noisy. A gap is at Γ. It passes over one filled level for every 20 anions, and up to as many empty ones that are spread over fewer than ten atoms. The optical permittivity is from r²SCAN in VASP.", "check_against_measurements": {"summary": "Barriers for holes were compared with 18 photoemission values from three groups, mostly of simple oxides on GaN. A change of insulator within one group's values was 0.63 eV off, against 1.03 eV for predicting no change, but among the metal oxides alone it was hardly better than predicting no change. Barriers for electrons failed the same check (1.6 eV off, no better than no change), and oxynitrides, the interface's own dipole and the other properties are unchecked.", "properties": {"barrier for holes": {"bar": "missed, with an error in a change of 0.63 eV, where 0.5 was allowed and predicting no change gives 1.03", "least_change_taken_as_resolved": "0.65 eV"}}, "failed": {"barrier for electrons": "an error in a change of 1.63 eV, against a bar of 0.50 and 1.60 for predicting no change"}}, "known_limit": "Against 12 measured cases on GaN and SiC, ten of this method's conduction edges were within about 0.8 eV, as often high as low. MgO's was about 3 eV too low, and that of an oxide of Al and Ti 1.5 eV too high. So a change in the barrier for electrons between insulators was no better than predicting none.", "caveats": ["By our own rule, a cell is partly crystallised if its cations' strongest Bragg peak is over half a perfect crystal's. Glassy ones have 0.15 to 0.4 of it, and some lie between.", "The hybrid's gaps of these glasses can miss those of real films by about 2 eV either way. Silica's is 9.9 eV against a measured 8.9 (Afanas'ev and Stesmans, 2000), and MgO's barriers on GaN are 2.3 eV for holes and 0.1 for electrons, against a measured 1.2 and 2.8 (Supardan and colleagues, 2019)."], "quench_ps": 13.8, "partly_crystallised": false, "density_g_cm3": 4.471, "optical_permittivity_zz": 3.488, "gap_ev": {"r2scan": 4.275, "hse06": 5.254, "dielectric_dependent_pbe0": 6.325, "dielectric_dependent_pbe0_with_vibrations": 6.041}, "cations": {"Al": {"anions_around": 4.0, "median_bond_angstrom": 1.761}, "Y": {"anions_around": 6.357, "median_bond_angstrom": 2.298}}, "largest_force_left_ev_angstrom": 0.031, "structure_from_learned_potential": {"lattice_angstrom": [[11.205, 0.0, 0.0], [0.0, 11.205, 0.0], [0.0, 0.0, 11.205]], "sites_fractional": [["O", 0.7364, 0.7235, 0.4731], ["Al", 0.299, 0.6257, 0.6258], ["Y", 0.3935, 0.4335, 0.4842], ["Al", 0.1964, 0.3337, 0.2273], ["O", 0.2535, 0.2921, 0.3695], ["O", 0.6029, 0.3346, 0.6216], ["O", 0.4105, 0.8577, 0.8779], ["Al", 0.0924, 0.8927, 0.9565], ["Al", 0.0107, 0.1197, 0.2219], ["Y", 0.0338, 0.896, 0.3956], ["O", 0.1087, 0.1999, 0.6156], ["O", 0.4792, 0.2968, 0.3776], ["Y", 0.0171, 0.5641, 0.5549], ["Y", 0.6237, 0.0368, 0.8571], ["O", 0.9445, 0.0971, 0.3598], ["O", 0.5629, 0.3598, 0.0934], ["O", 0.5432, 0.5502, 0.4305], ["O", 0.9014, 0.0977, 0.1113], ["Y", 0.6685, 0.5725, 0.5778], ["O", 0.0503, 0.272, 0.2168], ["Y", 0.3446, 0.7946, 0.0522], ["Al", 0.8378, 0.0632, 0.4646], ["O", 0.4227, 0.5351, 0.6658], ["O", 0.6729, 0.011, 0.0489], ["O", 0.769, 0.1721, 0.8388], ["Y", 0.985, 0.4062, 0.0655], ["O", 0.7479, 0.4932, 0.7885], ["Y", 0.8267, 0.6656, 0.318], ["O", 0.0288, 0.6966, 0.4147], ["Y", 0.8398, 0.9098, 0.1027], ["O", 0.1597, 0.9662, 0.5217], ["O", 0.2934, 0.3284, 0.614], ["Y", 0.9037, 0.8679, 0.7254], ["O", 0.2752, 0.02, 0.7174], ["O", 0.6193, 0.6807, 0.9746], ["O", 0.692, 0.5763, 0.1804], ["O", 0.7282, 0.2931, 0.3021], ["Y", 0.4112, 0.6856, 0.3453], ["O", 0.281, 0.5985, 0.4721], ["O", 0.476, 0.1625, 0.87], ["O", 0.4883, 0.7673, 0.177], ["Y", 0.9532, 0.1204, 0.9108], ["Y", 0.0985, 0.6595, 0.2268], ["O", 0.1781, 0.4667, 0.1422], ["Y", 0.6134, 0.1907, 0.4725], ["O", 0.8882, 0.9308, 0.5318], ["Al", 0.1766, 0.2883, 0.5074], ["O", 0.5086, 0.4688, 0.8876], ["O", 0.0093, 0.0286, 0.7451], ["Al", 0.2645, 0.9644, 0.2419], ["O", 0.8073, 0.2011, 0.5346], ["O", 0.1394, 0.0393, 0.9704], ["Y", 0.5642, 0.9479, 0.2566], ["O", 0.1533, 0.8268, 0.8242], ["O", 0.3314, 0.7767, 0.657], ["O", 0.7258, 0.9266, 0.7365], ["O", 0.2532, 0.8055, 0.272], ["O", 0.4113, 0.5241, 0.226], ["O", 0.3487, 0.0533, 0.3448], ["Y", 0.4503, 0.3331, 0.7629], ["O", 0.9357, 0.8949, 0.9356], ["O", 0.8356, 0.5006, 0.4757], ["O", 0.323, 0.621, 0.9505], ["O", 0.2906, 0.3274, 0.8898], ["O", 0.1183, 0.0104, 0.2387], ["Y", 0.1424, 0.6411, 0.8823], ["Y", 0.6785, 0.4812, 0.9829], ["Y", 0.4938, 0.6637, 0.8192], ["Y", 0.6956, 0.205, 0.1231], ["O", 0.9332, 0.6695, 0.7124], ["Al", 0.8967, 0.5406, 0.7936], ["Y", 0.9028, 0.3537, 0.3697], ["O", 0.174, 0.5615, 0.7029], ["Al", 0.1312, 0.0504, 0.6522], ["O", 0.3491, 0.9824, 0.1113], ["Al", 0.2949, 0.876, 0.7734], ["O", 0.6989, 0.0187, 0.4002], ["O", 0.3141, 0.2523, 0.1518], ["Al", 0.3999, 0.1949, 0.2814], ["Y", 0.6505, 0.8737, 0.5578], ["O", 0.9744, 0.5517, 0.9309], ["Y", 0.1389, 0.347, 0.7591], ["O", 0.4899, 0.8508, 0.4225], ["O", 0.6005, 0.7207, 0.6744], ["O", 0.8074, 0.3472, 0.0421], ["O", 0.9525, 0.7993, 0.2244], ["O", 0.0429, 0.2857, 0.9156], ["O", 0.5375, 0.1349, 0.2273], ["Y", 0.5881, 0.4361, 0.2709], ["O", 0.5256, 0.0503, 0.5821], ["O", 0.9583, 0.4213, 0.7084], ["O", 0.9503, 0.518, 0.2382], ["Y", 0.7873, 0.3054, 0.7003], ["Y", 0.3633, 0.9637, 0.5265], ["Al", 0.6242, 0.7074, 0.1265], ["O", 0.0684, 0.3946, 0.4737], ["Y", 0.3751, 0.4451, 0.0446], ["O", 0.7107, 0.8111, 0.2066], ["O", 0.1398, 0.769, 0.0476], ["Y", 0.3122, 0.1366, 0.9764]]}, "structure_after_r2scan": {"lattice_angstrom": [[11.504, 0.008, -0.126], [0.008, 11.06, 0.1], [-0.126, 0.1, 11.017]], "sites_fractional": [["O", 0.7353, 0.7238, 0.4719], ["Al", 0.2909, 0.623, 0.6236], ["Y", 0.3884, 0.4336, 0.4769], ["Al", 0.1976, 0.3358, 0.2187], ["O", 0.2499, 0.3098, 0.3676], ["O", 0.6054, 0.3357, 0.6222], ["O", 0.404, 0.856, 0.8833], ["Al", 0.0924, 0.8871, 0.9573], ["Al", 0.0134, 0.1201, 0.2217], ["Y", 0.0355, 0.8955, 0.4001], ["O", 0.1134, 0.1973, 0.6129], ["O", 0.4773, 0.2951, 0.375], ["Y", 0.0085, 0.562, 0.5591], ["Y", 0.6276, 0.0403, 0.8528], ["O", 0.9427, 0.1084, 0.3593], ["O", 0.5646, 0.3609, 0.0942], ["O", 0.5406, 0.55, 0.4338], ["O", 0.9063, 0.0956, 0.109], ["Y", 0.6701, 0.5716, 0.5799], ["O", 0.0558, 0.2719, 0.2131], ["Y", 0.3418, 0.7905, 0.0594], ["Al", 0.8394, 0.0647, 0.4628], ["O", 0.4123, 0.5327, 0.6664], ["O", 0.6742, 0.0128, 0.0501], ["O", 0.7734, 0.1699, 0.8398], ["Y", 0.9806, 0.406, 0.0663], ["O", 0.749, 0.4953, 0.7874], ["Y", 0.8285, 0.6653, 0.3176], ["O", 0.0297, 0.6965, 0.4183], ["Y", 0.841, 0.9088, 0.0989], ["O", 0.1652, 0.9593, 0.527], ["O", 0.2924, 0.3279, 0.6109], ["Y", 0.9024, 0.8681, 0.7256], ["O", 0.274, 0.0224, 0.7277], ["O", 0.6177, 0.6834, 0.9705], ["O", 0.6925, 0.5758, 0.1811], ["O", 0.7248, 0.2939, 0.3044], ["Y", 0.4144, 0.6894, 0.348], ["O", 0.2801, 0.6012, 0.4655], ["O", 0.4802, 0.1628, 0.87], ["O", 0.4944, 0.7686, 0.1768], ["Y", 0.9591, 0.1197, 0.9103], ["Y", 0.0985, 0.6558, 0.2329], ["O", 0.1749, 0.4722, 0.1332], ["Y", 0.6154, 0.1913, 0.472], ["O", 0.8948, 0.9314, 0.5295], ["Al", 0.1759, 0.2911, 0.504], ["O", 0.5088, 0.4698, 0.8851], ["O", 0.0129, 0.0269, 0.7443], ["Al", 0.2633, 0.9679, 0.2439], ["O", 0.8071, 0.2011, 0.5359], ["O", 0.1409, 0.0345, 0.9714], ["Y", 0.572, 0.9458, 0.2526], ["O", 0.1532, 0.8194, 0.8259], ["O", 0.3295, 0.7739, 0.6601], ["O", 0.7284, 0.9258, 0.7359], ["O", 0.2596, 0.8063, 0.2714], ["O", 0.4128, 0.5265, 0.2236], ["O", 0.3423, 0.0619, 0.3479], ["Y", 0.448, 0.3346, 0.7583], ["O", 0.9396, 0.892, 0.9351], ["O", 0.8322, 0.4966, 0.4762], ["O", 0.3254, 0.6196, 0.9506], ["O", 0.2924, 0.3248, 0.8847], ["O", 0.1186, 0.0102, 0.2457], ["Y", 0.1451, 0.6311, 0.8925], ["Y", 0.6764, 0.485, 0.9804], ["Y", 0.4852, 0.6662, 0.8156], ["Y", 0.6937, 0.2077, 0.1228], ["O", 0.9248, 0.6699, 0.7077], ["Al", 0.8948, 0.5417, 0.7962], ["Y", 0.9012, 0.3482, 0.3719], ["O", 0.1687, 0.5605, 0.7026], ["Al", 0.1337, 0.0469, 0.6545], ["O", 0.3473, 0.9844, 0.1133], ["Al", 0.2898, 0.8718, 0.7767], ["O", 0.702, 0.019, 0.4007], ["O", 0.3153, 0.2546, 0.1484], ["Al", 0.4045, 0.1932, 0.2747], ["Y", 0.6487, 0.873, 0.5579], ["O", 0.9715, 0.557, 0.9344], ["Y", 0.1388, 0.3457, 0.7557], ["O", 0.4895, 0.8579, 0.422], ["O", 0.5932, 0.7191, 0.6703], ["O", 0.8053, 0.3498, 0.0427], ["O", 0.9527, 0.8001, 0.2249], ["O", 0.0466, 0.2871, 0.9173], ["O", 0.5381, 0.1334, 0.2272], ["Y", 0.5878, 0.4388, 0.2743], ["O", 0.5279, 0.0511, 0.5869], ["O", 0.9555, 0.4206, 0.7144], ["O", 0.9508, 0.5169, 0.2405], ["Y", 0.787, 0.3072, 0.7009], ["Y", 0.3666, 0.9678, 0.5295], ["Al", 0.6251, 0.7088, 0.1244], ["O", 0.0623, 0.393, 0.4799], ["Y", 0.3802, 0.4414, 0.0416], ["O", 0.7144, 0.8102, 0.2041], ["O", 0.1403, 0.7619, 0.052], ["Y", 0.3145, 0.1285, 0.9652]]}, "run_times": ["r²SCAN and HSE06 on the channel's crystal in our DFT code (4 atoms): 11 s on 16 vCPUs (Intel Xeon).", "melt, quench and vibrations of the glass with PET-MAD, 6 runs (100 atoms): 963 to 3,438 s each on 4 vCPUs (AMD EPYC, Intel Xeon).", "r²SCAN relaxation of the glass in our DFT code, 6 runs (100 atoms): 77 to 180 s each on 16 vCPUs (AMD EPYC, Intel Xeon).", "levels of the glass in our DFT code, once with HSE06 and twice with dielectric-dependent PBE0, 6 runs (100 atoms): 174 to 291 s each on 16 vCPUs (AMD EPYC, Intel Xeon).", "melt and quench of the insulator on the channel with PET-MAD, 10 runs (287 atoms): 664 to 2,624 s each on 16 vCPUs (AMD EPYC, Intel Xeon).", "r²SCAN relaxation of the stack in our DFT code, 10 runs (377 atoms): 373 to 701 s each on 16 vCPUs (AMD EPYC, Intel Xeon)."]}